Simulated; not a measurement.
{"formula": "TlCuIO6", "space_group": "P312", "property": "magnetic ground state among collinear orders", "method": {"name": "r²SCAN", "program": "dft", "known_error": "On oxides and halides that come out as metals without a U in our tests, it told rightly whether a magnet has a net moment or is an antiferromagnet in 25 of 44, and gave moments to 32 of 38 that have no magnetic order. Its competing phases and elements may have used any of our builds. Put on one zero, their energies agreed within 0.13 meV per atom in nine of ten, but about one magnetic run in fifty ended in another state."}, "notes": ["The moments are spins alone, and a site's is that within a sphere whose radius is about 0.4 of its atom's shortest bond.", "The values with spin–orbit coupling rest on a further run, with no atom moved and the spins started along c. All the others leave it out.", "r²SCAN binds monovalent Cu in oxides too weakly against divalent Cu and the metal, by about 0.1 eV for each Cu atom in our test against measurement. So it makes Cu₂O unstable against CuO and Cu, though the real one is stable.", "Without a U, r²SCAN can turn an insulating oxide or halide with moments into a metal.", "r²SCAN can give a metal moments that are too large, or that the real one lacks, and can choose the wrong order."], "caution": "Some of these results are doubtful; see the notes after them.", "values": {"magnetic_order": "ferromagnetic", "kind_of_order_is_decided_in_this_method": false, "net_moment_μB_per_formula_unit": 1.11, "magnetisation_T": 0.12, "site_moments_μB": {"Cu": 0.74, "O": [0.08, 0.03]}, "spin_polarisation_at_fermi_level_percent": -86, "with_spin_orbit": {"sizes_of_spin_moments_μB": {"Cu": 0.75}, "net_spin_moment_μB_per_formula_unit": 1.14}, "without_it_on_the_same_k_points": {"sizes_of_spin_moments_μB": {"Cu": 0.75}, "net_spin_moment_μB_per_formula_unit": 1.14}, "list_of_orders_from_another_structure_or_filling": [{"order": "parallel spins", "energy_meV_per_magnetic_atom": 0}, {"order": "spins opposed in half of the Cu–Cu pairs at 4.81 Å and none at 5.17 Å", "energy_meV_per_magnetic_atom": 14.7}, {"order": "spins opposed in all of the Cu–Cu pairs at 4.81 Å and none at 5.17 Å", "energy_meV_per_magnetic_atom": 17.2}, {"order": "spins opposed in half of the Cu–Cu pairs at 4.81 Å and 2/3 at 5.17 Å", "energy_meV_per_magnetic_atom": 25}]}, "structure": {"cell": {"a": 5.181, "c": 4.757}, "sites": [["Tl", "1a", 0, 0, 0], ["Cu", "1d", "1/3", "2/3", 0.5], ["I", "1f", "2/3", "1/3", 0.5], ["O", "6l", 0.3738, 0.0203, 0.7229]], "relaxed_in": "r²SCAN", "starting_structure": "a calculated one from the Alexandria database"}, "ground_state": {"method": "r²SCAN", "program": "dft", "energy_above_hull_meV_per_atom": 15}, "notes_on_the_results": {"notes": ["By their coarse meshes of k-points, the list's energies can be several meV off.", "The runs in the list of orders had another structure, spin state or filling of the orbitals than the ground state, so their energies don't measure the coupling of its spins.", "The polarisation is averaged over about 0.1 eV, and is negative since it favours the minority spin.", "The magnetic order is undecided, since the lowest states are too close to rank with confidence. One of them has opposed spins and no net moment, and the values are for another.", "This is the lowest state found from nine collinear starts. The list's distances and energies, per Cu, are from rougher runs with fewer k-points, on the structure to which parallel spins first relaxed. With the two compared states relaxed and with the full k-points, the best other state (spins opposed in none of the pairs at 4.81 Å and 2/3 at 5.17 Å) lies 3.1 meV per Cu higher. The list leaves out further states, from +29 up.", "Parallel spins gain 76 meV per Cu on leaving the crystal's symmetry, under which the electrons share a degenerate level's orbitals equally. That comes from filling some of those orbitals rather than others, together with the distortion, and mostly from the filling if the atoms hardly move.", "A distortion to a lower symmetry strains the crystal by up to 2.6% and shifts atoms by up to 0.07 Å, which is averaged out in the structure that is given. Before that averaging, Cu has 6 O (2 at 1.97, 2 at 1.98 and 2 at 2.15 Å)."]}}